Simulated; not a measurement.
{"material": "amorphous SiO₂/largely crystalline HfO₂ with an oxide layer of 75% Ti and 25% Tb", "family": "dipole layers between amorphous silica and largely crystalline hafnia", "design": {"dopant": "Tb", "codopant": "Ti", "share": 75}, "added_cations_1e14_per_cm2": {"Tb": 1.81, "Ti": 5.44}, "method": "Learned potentials made this structure. NEP89 quenched the two films, and PET-MAD relaxed them, and then, with every mass set to 25 u, melted the middle of the stack at 5000 K, held it at 3200 K for 4.5 ps, cooled it to 1400 K in 9 ps and then to 100 K, and relaxed it. r²SCAN in our DFT code at 500 eV (PAW, Γ point, dipole correction) then relaxed it for up to 12 steps, towards 0.12 eV/Å. Atoms tagged 0 stayed where the potentials put them, and those tagged 2 moved as one body. The undoped stacks' and crystalline oxides' values were calculated beforehand in our DFT code, with the same PAW files. A threshold shift is the vacuum step of a blank, which is the same stack with a layer of HfO₂, less this stack's. The learned potential is poor for open 4f shells, so it melted Y in place of Tb, and only the DFT relaxation tells the two apart. There Tb is trivalent, with its 4f electrons held in the core, so their levels are left out of the gap.", "check_against_measurements": "This method missed its check: for six elements, differences between mean shifts were 0.32 V off, where 0.25 was allowed and predicting no change gives 0.44. That supports a large change's direction, and not its size. The other quantities are unchecked. No measured shift was compared for Tb. Measured with Ti alone, in other stacks: about +0.25 V for 1 nm of its oxide (Maeng et al., Applied Physics Letters 96, 082905, 2010).", "limits": "There is no silicon channel, gate metal or fixed charge, and the layer was put at the interface by hand. The potentials have no explicit long-range electrostatics. PET-MAD's energies favour large dipoles more than r²SCAN's do, so it probably exaggerates differences between layers. The slab's free faces can set its gap. The melt's height is fixed by an assumed volume for each oxide, which the added thickness mostly repeats.", "note": "This is one small glass. Its step scatters from glass to glass by 0.6 to 1.2 V, depending on the layer, so only the mean of many is a prediction. A state's shares are as our DFT code divides it among the atoms, and another division would give other shares.", "caution": "Some of these results are doubtful; see the notes after them.", "zero_of_the_shifts": "The blank only adds HfO₂ to HfO₂, which should shift nothing, yet its vacuum step lies 0.26 ± 0.05 V from that of the stack with no layer, for an unknown cause. So the zero of these shifts is unsure by about that much, and those from the blank were mostly more negative than the measured ones. This layer's mean shift is negative from the blank and positive from the stack with no layer, so the calculation doesn't show which way it moves a threshold.", "threshold_shift_of_all_cells_V": {"mean": -0.127, "standard_error": 0.06, "cells": 128, "mean_from_the_stack_with_no_layer": 0.138}, "r2SCAN": {"vacuum_step_hafnia_less_silica_eV": -1.593, "slab_gap_eV": 3.093, "highest_filled_state_shares": {"O": 0.94, "Si": 0.01, "Hf": 0.03, "Ti": 0.01, "Tb": 0.0}, "lowest_empty_state_shares": {"O": 0.2, "Si": 0.0, "Hf": 0.05, "Ti": 0.74, "Tb": 0.01}, "threshold_shift_V": 0.224, "largest_force_left_eV_per_angstrom": 0.063, "dopants": {"Tb": {"effective_coordination_number": 6.41, "oxygen_bond_angstrom": 2.338, "share_of_its_oxygens_on_Si": 0.14, "share_of_its_oxygens_on_Hf": 0.79}, "Ti": {"effective_coordination_number": 4.18, "oxygen_bond_angstrom": 1.852, "share_of_its_oxygens_on_Si": 0.24, "share_of_its_oxygens_on_Hf": 0.72}}, "Si_O_Si_bridges": 41, "oxygens_on_one_Si": 14, "O_O_bonds": 0}, "structure_from_the_learned_potentials": {"cell_angstrom": [10.5, 10.5, 29.0], "elements": "O O Si O O O O Si Si O O Si O O O Si O O Si Si Si O O Si O O O Si O O Si Si O O O O O Si Si O O O Si Si O O Si O O Si O O O O O O O O O Si O Si Si O O O O Si Si O O Si Hf O O O Hf Hf O O O Hf O Hf O Hf Hf O O Hf Hf O O O O Hf O O O O Hf Hf O Hf Hf O O O O O O O O O Hf Hf Hf Hf O O O O O Hf O O Hf O O O O Hf O O O Hf Hf O O O Hf O O O O O O O O Ti Ti Ti O O Ti O O O O Tb O Ti O Tb Ti O O", "tags": "10001011101011000110110111110011001110110101000100010101111001010000100011221212111121222222212221121212211211221112122212211111111212221122122111111111111111111111111", "positions_angstrom": [[7.84, 1.25, 10.403], [0.514, 7.755, 8.038], [7.578, 5.099, 6.076], [5.448, 2.96, 7.43], [9.801, 3.163, 10.042], [6.96, 9.418, 5.859], [8.959, 7.934, 11.923], [6.68, 9.892, 15.115], [2.448, 0.785, 9.42], [1.35, 4.02, 5.492], [2.022, 1.369, 13.578], [0.034, 3.964, 6.476], [1.585, 2.268, 9.642], [4.767, 8.162, 11.812], [3.249, 5.728, 5.722], [6.077, 6.374, 8.33], [7.47, 6.648, 5.502], [9.741, 6.679, 9.667], [9.396, 1.587, 10.118], [3.808, 7.034, 6.486], [4.75, 4.077, 11.24], [6.085, 8.844, 16.227], [5.039, 7.69, 5.658], [9.413, 8.121, 10.375], [9.193, 4.806, 12.637], [8.31, 9.11, 9.644], [10.263, 0.839, 11.276], [5.491, 6.75, 11.43], [6.71, 7.757, 7.763], [0.316, 5.029, 7.668], [7.268, 10.39, 9.662], [0.822, 10.109, 11.458], [4.504, 6.445, 7.86], [2.979, 3.756, 7.563], [6.145, 3.814, 12.012], [2.279, 0.162, 10.909], [0.072, 3.706, 14.57], [4.164, 3.02, 8.387], [1.0, 6.849, 15.012], [8.265, 9.435, 15.064], [4.05, 3.232, 5.239], [1.329, 5.171, 9.769], [5.555, 2.891, 5.824], [0.208, 4.549, 13.179], [9.461, 0.794, 8.67], [3.743, 1.508, 8.796], [9.966, 0.881, 7.141], [6.143, 9.944, 10.735], [0.534, 10.145, 6.828], [2.902, 4.169, 5.972], [2.411, 9.718, 8.568], [6.137, 6.527, 9.94], [6.595, 4.036, 5.312], [4.345, 5.621, 11.577], [0.008, 2.388, 6.864], [4.536, 0.301, 12.602], [6.438, 9.298, 13.519], [10.057, 7.697, 15.048], [0.332, 8.936, 10.455], [0.559, 6.25, 8.679], [9.084, 4.483, 5.911], [5.451, 9.595, 12.136], [1.488, 8.949, 7.482], [4.717, 3.892, 9.627], [8.576, 0.774, 6.331], [6.12, 1.372, 5.649], [6.996, 5.216, 7.612], [7.029, 0.372, 6.585], [0.871, 3.648, 10.32], [2.605, 8.134, 6.596], [6.599, 0.377, 8.21], [6.583, 7.89, 6.139], [1.806, 10.207, 14.609], [2.936, 9.027, 20.183], [6.508, 5.465, 23.752], [1.589, 0.217, 21.946], [4.072, 3.62, 19.546], [2.7, 8.964, 22.228], [7.701, 3.493, 14.918], [9.366, 3.715, 21.748], [4.852, 2.518, 17.724], [1.654, 9.147, 18.662], [6.251, 0.858, 15.516], [4.326, 1.482, 16.074], [4.066, 1.967, 23.717], [4.204, 7.038, 19.646], [0.114, 0.214, 23.334], [4.119, 0.218, 21.752], [9.314, 1.966, 23.708], [2.703, 1.967, 22.237], [7.95, 5.464, 22.225], [9.313, 5.47, 23.704], [6.509, 8.96, 23.753], [3.072, 1.893, 20.023], [1.257, 1.965, 23.761], [5.364, 0.211, 23.338], [4.116, 3.714, 21.753], [0.074, 8.127, 17.741], [0.935, 5.959, 13.651], [6.835, 3.712, 21.946], [6.766, 8.79, 18.329], [5.363, 7.212, 23.331], [2.733, 7.37, 18.17], [5.364, 3.713, 23.338], [7.952, 1.964, 22.23], [8.21, 5.594, 20.029], [4.334, 2.602, 14.502], [1.586, 3.715, 21.947], [2.928, 5.406, 20.125], [8.044, 7.199, 18.145], [9.364, 7.214, 21.741], [6.836, 0.213, 21.943], [8.575, 9.954, 17.768], [7.793, 6.18, 14.678], [6.731, 2.045, 18.51], [0.111, 3.715, 23.336], [8.194, 7.764, 13.696], [2.7, 5.466, 22.231], [1.256, 5.467, 23.755], [9.368, 0.218, 21.746], [0.206, 8.932, 20.091], [4.114, 7.212, 21.747], [6.509, 1.961, 23.757], [4.376, 0.204, 19.662], [9.363, 4.906, 17.119], [5.494, 5.333, 19.78], [9.416, 0.018, 19.636], [3.455, 4.689, 17.846], [0.371, 5.812, 19.289], [5.632, 2.13, 20.079], [5.502, 7.073, 17.976], [0.111, 7.214, 23.328], [8.093, 8.99, 20.073], [1.583, 7.215, 21.936], [4.066, 8.962, 23.703], [7.95, 8.963, 22.223], [7.392, 4.686, 13.351], [8.439, 1.838, 19.764], [6.834, 7.214, 21.936], [1.258, 8.961, 23.753], [9.568, 7.254, 19.566], [9.315, 8.965, 23.698], [4.064, 5.467, 23.708], [1.152, 3.488, 18.293], [3.595, 3.062, 11.721], [5.38, 8.806, 19.825], [6.681, 6.58, 12.526], [9.635, 2.264, 17.048], [2.275, 1.658, 16.301], [9.669, 9.07, 16.441], [1.853, 5.4, 18.002], [3.627, 1.842, 13.023], [6.012, 0.195, 18.332], [3.388, 10.059, 17.912], [9.238, 3.7, 15.857], [2.155, 8.037, 15.072], [3.728, 10.135, 15.245], [0.998, 3.83, 11.947], [0.696, 0.553, 18.725], [9.576, 3.945, 19.107], [0.949, 9.546, 12.951], [6.896, 5.668, 18.63], [1.378, 5.911, 16.301], [3.946, 8.278, 16.426], [0.918, 1.897, 17.415], [0.43, 10.275, 16.098], [7.234, 3.967, 18.139]]}, "structure_after_r2SCAN": {"cell_angstrom": [10.5, 10.5, 29.0], "elements": "O O Si O O O O Si Si O O Si O O O Si O O Si Si Si O O Si O O O Si O O Si Si O O O O O Si Si O O O Si Si O O Si O O Si O O O O O O O O O Si O Si Si O O O O Si Si O O Si Hf O O O Hf Hf O O O Hf O Hf O Hf Hf O O Hf Hf O O O O Hf O O O O Hf Hf O Hf Hf O O O O O O O O O Hf Hf Hf Hf O O O O O Hf O O Hf O O O O Hf O O O Hf Hf O O O Hf O O O O O O O O Ti Ti Ti O O Ti O O O O Tb O Ti O Tb Ti O O", "tags": "10001011101011000110110111110011001110110101000100010101111001010000100011221212111121222222212221121212211211221112122212211111111212221122122111111111111111111111111", "positions_angstrom": [[7.8, 1.204, 10.407], [0.514, 7.755, 8.038], [7.578, 5.099, 6.076], [5.448, 2.96, 7.43], [9.729, 3.147, 9.922], [6.96, 9.418, 5.859], [8.861, 7.86, 11.849], [6.548, 9.549, 15.042], [2.428, 0.775, 9.382], [1.35, 4.02, 5.492], [1.931, 1.126, 13.54], [0.034, 3.964, 6.476], [1.506, 2.207, 9.499], [4.667, 8.057, 11.712], [3.249, 5.728, 5.722], [6.077, 6.374, 8.33], [7.47, 6.648, 5.502], [9.724, 6.658, 9.633], [9.346, 1.574, 10.1], [3.808, 7.034, 6.486], [4.608, 3.985, 11.229], [5.94, 8.402, 16.038], [5.039, 7.69, 5.658], [9.367, 8.097, 10.33], [9.058, 4.655, 12.564], [8.279, 9.084, 9.588], [10.21, 0.85, 11.278], [5.388, 6.639, 11.379], [6.71, 7.757, 7.763], [0.316, 5.029, 7.668], [7.239, 10.353, 9.647], [0.752, 10.101, 11.424], [4.504, 6.445, 7.86], [2.979, 3.756, 7.563], [5.959, 3.642, 12.027], [2.215, 0.184, 10.891], [-0.037, 3.35, 14.358], [4.164, 3.02, 8.387], [0.855, 6.493, 14.843], [8.134, 9.1, 14.95], [4.05, 3.232, 5.239], [1.306, 5.137, 9.766], [5.555, 2.891, 5.824], [0.077, 4.288, 13.033], [9.461, 0.794, 8.67], [3.743, 1.508, 8.796], [9.966, 0.881, 7.141], [6.1, 9.856, 10.682], [0.534, 10.145, 6.828], [2.902, 4.169, 5.972], [2.411, 9.718, 8.568], [6.099, 6.455, 9.931], [6.595, 4.036, 5.312], [4.229, 5.533, 11.564], [0.008, 2.388, 6.864], [4.452, 0.175, 12.51], [6.323, 9.12, 13.417], [9.888, 7.291, 14.856], [0.262, 8.951, 10.396], [0.559, 6.25, 8.679], [9.084, 4.483, 5.911], [5.369, 9.474, 12.048], [1.488, 8.949, 7.482], [4.698, 3.886, 9.621], [8.576, 0.774, 6.331], [6.12, 1.372, 5.649], [6.996, 5.216, 7.612], [7.029, 0.372, 6.585], [0.811, 3.584, 10.193], [2.605, 8.134, 6.596], [6.599, 0.377, 8.21], [6.583, 7.89, 6.139], [1.712, 9.924, 14.568], [2.668, 8.404, 19.968], [6.231, 4.818, 23.531], [1.312, -0.43, 21.725], [3.787, 2.996, 19.318], [2.423, 8.317, 22.007], [7.621, 3.098, 14.729], [9.088, 3.069, 21.526], [4.625, 2.017, 17.539], [1.393, 8.53, 18.45], [6.158, 0.497, 15.579], [4.166, 1.124, 15.816], [3.788, 1.32, 23.495], [3.959, 6.408, 19.408], [-0.164, -0.433, 23.112], [3.842, -0.429, 21.531], [9.037, 1.32, 23.486], [2.426, 1.32, 22.016], [7.672, 4.818, 22.003], [9.035, 4.823, 23.482], [6.232, 8.313, 23.531], [2.799, 1.252, 19.788], [0.979, 1.318, 23.539], [5.087, -0.435, 23.116], [3.839, 3.067, 21.532], [-0.202, 7.516, 17.554], [0.87, 5.658, 13.464], [6.558, 3.066, 21.724], [6.532, 8.175, 18.148], [5.086, 6.565, 23.109], [2.493, 6.776, 17.965], [5.086, 3.066, 23.117], [7.674, 1.317, 22.008], [7.954, 4.95, 19.81], [4.232, 2.35, 14.349], [1.309, 3.068, 21.725], [2.68, 4.786, 19.903], [7.784, 6.553, 17.945], [9.086, 6.567, 21.52], [6.559, -0.433, 21.721], [8.334, 9.383, 17.603], [7.534, 5.919, 14.64], [6.48, 1.42, 18.296], [-0.166, 3.068, 23.114], [8.042, 7.469, 13.569], [2.422, 4.82, 22.009], [0.978, 4.821, 23.533], [9.09, -0.428, 21.524], [-0.055, 8.294, 19.888], [3.837, 6.566, 21.525], [6.231, 1.314, 23.535], [4.109, -0.427, 19.456], [9.297, 4.309, 16.932], [5.238, 4.685, 19.497], [9.172, -0.602, 19.45], [3.182, 4.128, 17.608], [0.136, 5.203, 19.112], [5.358, 1.522, 19.851], [5.254, 6.497, 17.73], [-0.166, 6.568, 23.106], [7.838, 8.348, 19.861], [1.305, 6.568, 21.714], [3.789, 8.316, 23.481], [7.672, 8.317, 22.001], [7.27, 4.439, 13.326], [8.166, 1.21, 19.567], [6.556, 6.567, 21.714], [0.98, 8.315, 23.531], [9.314, 6.621, 19.36], [9.038, 8.319, 23.476], [3.787, 4.821, 23.486], [0.976, 2.872, 18.162], [3.412, 2.984, 11.612], [5.119, 8.157, 19.62], [6.574, 6.414, 12.457], [9.531, 1.659, 16.828], [2.107, 1.111, 16.121], [9.492, 8.578, 16.288], [1.6, 4.865, 17.77], [3.447, 1.67, 12.85], [5.75, -0.427, 18.186], [3.115, 9.445, 17.709], [9.17, 3.134, 15.656], [1.971, 7.7, 14.934], [3.661, 9.735, 15.06], [0.887, 3.603, 11.818], [0.459, -0.034, 18.63], [9.348, 3.297, 18.932], [0.837, 9.422, 12.874], [6.668, 5.022, 18.388], [1.195, 5.482, 16.074], [3.79, 7.788, 16.228], [0.761, 1.287, 17.317], [0.341, 9.721, 16.09], [7.1, 3.332, 17.905]]}, "notes_on_the_results": {"known_limit": "Where our DFT code holds a lanthanide's 4f shell in the core, it uses pslibrary's PAW files with an added f projector. That projector was set by agreement with VASP, so a repeat in VASP isn't wholly independent. "}, "run_times": ["melt and quench of 2 cells with the learned potential PET-MAD, 64 runs (167 atoms): 2,082 to 5,155 s each on 4 vCPUs (AMD EPYC, Intel Xeon).", "r²SCAN relaxation in our DFT code, 128 runs (167 atoms): 120 to 1,335 s each on 16 vCPUs (AMD EPYC, Intel Xeon).", "HSE06 single point in our DFT code, 4 runs (167 atoms): 457 to 1,070 s each on 16 vCPUs (AMD EPYC, Intel Xeon)."]}